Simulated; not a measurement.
{"series": "Guests making the same hops into vacancies of amorphous Ru₅₀Ti₅₀, in which only the guest changes", "guest": "Zr", "host": "amorphous Ru₅₀Ti₅₀", "what": "One Zr atom on a site of Ru or Ti, hopping into a vacancy of that site's element beside it. A real glass needn't diffuse by vacancies, which can close up, above all when it's warm.", "method": "Plane-wave PAW DFT in our DFT code, in neutral cells at the host's own lattice, with a Gaussian smearing of 0.1 eV and no vibrational terms. r²SCAN relaxed the atoms to about 0.025 eV/Å, and ran climbing-image elastic bands to 0.06, at the one k-point (¼, ¼, ¼) and without the program's default test that a top has only one unstable direction. Its energies are single points with a search for lower electronic states, on a shifted 2×2×2 mesh, with a smooth cutoff centred on 510 eV, and are extrapolated to no smearing. PBEsol and RPBE have the same structures, scaled to the host's volume in that functional, with no relaxation or search of their own, so a very low barrier can come out negative. They start from r²SCAN's state, or for a foreign guest from V to Ni afresh, with a moment on it.", "search": "The learned potential PET-MAD-S 1.6 tried 24 random vacancies, each with up to three of its nearest like atoms. 20 stayed open at both ends of a hop with a barrier, and each took its easiest such hop. r²SCAN ran 12 of them for the host's own atom, and these are among those that it confirmed. So they aren't a fair sample of all its sites, and probably favour that atom over a guest. A guest starts from that atom's band. The potential also relaxed three bowed paths for it, and r²SCAN ran the lowest that went another way, if that was about as low. Other neighbours' hops, and the vacancy's way back round the guest, weren't tried.", "definitions": "The substitution energy is that of exchanging a host atom for the guest, with both elements as reservoirs. It and the binding count from any lower state to which the host relaxed once its atom was put back (host_settled_by_eV). A vacancy's formation energy is against its own element too. The binding is positive where the guest makes the vacancy cheaper to form. The barrier is the path's top over its start. The activation over the host's own atom is the guest's barrier, less that atom's on the same hop and less the binding. An element's reference is its crystal, relaxed in each functional: hexagonal close-packed Zr; hexagonal close-packed Ru; hexagonal close-packed Ti. A rate is (kT/h) exp(−barrier/kT), with that prefactor assumed, for a guest that is already at the start. It ignores the hop back, and so is no rate of diffusion. Neighbours lie within 0.45 Å of the sum of the two covalent radii. Charges and volumes are Bader's, and are null where the program warned of unstable basins at or beside the guest, and for Be, whose charges proved erratic. Moments are Hirshfeld's, and in a host that is otherwise no magnet a small one on the cell alone may be an artefact. atoms_near lists those within 3.6 Å of the guest, by their x, y and z from it in Å. band is at the one k-point, and gives each image's distance of the guest from its start in Å, and its energy in eV. Of the other bands, an unfinished one was usually stopped as too high, so its top is no saddle, and one to no well ends under 0.05 eV below its top. band's_warnings are the program's own codes. estimated_change_at_a_relaxed_volume_eV comes from the pressures and the bulk modulus, and isn't included in any value.", "lab_check": "This missed its check. In 14 cases in glasses of metals alone, changes between guests in the main method's mean activation over the host's own atom were set against those in measured activation energies of diffusion (Hahn et al., 1987; Dörner and Mehrer, 1991; Sharma et al., 1994; Faupel et al., 2003). They were off by a mean of 0.28 eV, or 99% of their measured size, and 3 of the 6 over 0.3 eV had the right sign. No barrier, binding, substitution energy or vacancy's energy was checked by itself.", "known_errors": "Sites differ, and one guest's barriers in one host scatter by a median 60% of their mean. A missed path leaves a barrier too high. Twice as many bowed paths from another seed moved 48 barriers by a mean of 0.000 eV (0.0% of their mean size). Going from the one k-point to the mesh moved 1309 barriers of voids and vacancies by a mean of 0.05 eV (5% of their mean size), and a 3×3×3 mesh then moved 16 voids' barriers by a mean of 0.02 eV (1% of their mean size). VASP's r²SCAN, on the same structures, differed from 23 barriers by a mean of 0.005 eV (0.5% of their mean size). The test of a top's order left 13 voids' barriers unchanged, 12 of them in metallic glasses. Three more, in trial cells of nitrides, gave no comparison, as the repeat found a lower start. No larger cell was tried.", "the_host": {"cells": "3 periodic cells with no surface, chosen from four or five for a low energy and no strong Bragg peak, though so small a cell can be partly ordered or demixed. Learned potentials quenched them from the melt (NEP89, under 1 GPa, at about 100 K/ps; PET-MAD-S 1.6 at about 100 and 2000 K/ps). The learned PET-MAD-S 1.6 annealed each briefly and kept whichever of 510 or more local disturbances, swaps of unlike atoms among them, lowered it, and r²SCAN relaxed it to about zero stress. Such a glass can still settle further, and a deposited film can be more porous, less pure or crystalline.", "atoms_in_a_cell": {"Ru": 50, "Ti": 50}, "in_r²SCAN_without_spin": {"density_g_cm3": 8.17, "one_cell's_rough_bulk_modulus_GPa": 200, "states_at_the_Fermi_level_per_eV_and_atom": 0.7, "mean_Bader_charges_e": {"Ru": -1.29, "Ti": 1.29}}}, "over_the_hops": {"on_Ru_sites": {"substitution_energy_eV": {"count": 3, "mean": {"r²SCAN": 0.76, "PBEsol": 0.64, "RPBE": 0.65}, "r²SCAN's_range": [-0.12, 1.39], "methods'_agreement_beyond_0.05_eV": {"on_each_member's_sign": {"agree": 3, "disagree": 0}, "on_each_pair's_order": {"agree": 3, "disagree": 0}}}, "binding_to_the_vacancy_eV": {"count": 2, "mean": {"r²SCAN": -0.11, "PBEsol": -0.08, "RPBE": -0.12}, "r²SCAN's_range": [-0.21, -0.01], "r²SCAN's_standard_error": 0.1, "methods'_agreement_beyond_0.05_eV": {"on_each_member's_sign": {"agree": 1, "disagree": 0, "too_close_to_tell": 1}, "on_each_pair's_order": {"agree": 1, "disagree": 0}}}, "barrier_eV": {"count": 1, "mean": {"r²SCAN": 0.27, "PBEsol": 0.14, "RPBE": 0.21}, "methods'_agreement_beyond_0.05_eV": {"on_each_member's_sign": {"agree": 1, "disagree": 0}}}, "activation_over_the_host's_own_atom_eV": {"count": 1, "mean": {"PBEsol": -0.51, "RPBE": -0.41}, "methods'_agreement_beyond_0.05_eV": {"on_each_member's_sign": {"agree": 1, "disagree": 0}}}}, "on_Ti_sites": {"substitution_energy_eV": {"count": 1, "mean": {"r²SCAN": 0.52, "PBEsol": 0.5}, "methods'_agreement_beyond_0.05_eV": {"on_each_member's_sign": {"agree": 1, "disagree": 0}}}, "binding_to_the_vacancy_eV": {"count": 1, "mean": {"r²SCAN": 0.01, "PBEsol": 0.01, "RPBE": 0.0}, "methods'_agreement_beyond_0.05_eV": {"on_each_member's_sign": {"agree": 0, "disagree": 0, "too_close_to_tell": 1}}}, "barrier_eV": {"count": 1, "mean": {"r²SCAN": 0.34, "PBEsol": 0.36, "RPBE": 0.32}, "methods'_agreement_beyond_0.05_eV": {"on_each_member's_sign": {"agree": 1, "disagree": 0}}}, "activation_over_the_host's_own_atom_eV": {"count": 1, "mean": {"PBEsol": -0.59, "RPBE": -0.59}, "methods'_agreement_beyond_0.05_eV": {"on_each_member's_sign": {"agree": 1, "disagree": 0}}}}}, "hops": [{"hop": 1, "cell": 1, "between_sites_of": "Ru", "no_barrier": "From both sites the guest relaxed to within 1 Å of one place, so it makes no hop between them.", "no_binding": "The guest's places with and without the vacancy are 1.7 Å apart, so the difference between two sites might count as binding.", "doubts": ["At the start, the guest lies over 1 Å from its place in the hop of the host's own atom."], "substitution_energy_eV": {"r²SCAN": 1.0, "PBEsol": 0.87, "RPBE": 0.88}, "barrier_of_the_host's_own_atom_eV": {"r²SCAN": 0.7}, "vacancy's_formation_energy_with_no_guest_eV": {"r²SCAN": 1.43, "PBEsol": 1.34, "RPBE": 1.22}, "in_r²SCAN": {"with_no_vacancy": {"distance_from_the_site_Å": 0.3, "neighbours": {"Ru": {"count": 6, "shortest_Å": 2.53, "mean_Å": 3.07}, "Ti": {"count": 8, "shortest_Å": 2.68, "mean_Å": 2.94}}, "volume_Å³": 16.8, "moment_μB": 0.0}, "at_the_start": {"neighbours": {"Ru": {"count": 5, "shortest_Å": 2.5, "mean_Å": 2.94}, "Ti": {"count": 10, "shortest_Å": 2.85, "mean_Å": 3.22}}, "charge_e": 0.89, "volume_Å³": 17.3, "moment_μB": 0.0}}}, {"hop": 2, "cell": 1, "between_sites_of": "Ru", "no_barrier": "From both sites the guest relaxed to within 1 Å of one place, so it makes no hop between them.", "substitution_energy_eV": {"r²SCAN": 1.39, "PBEsol": 1.21, "RPBE": 1.23}, "binding_to_the_vacancy_eV": {"r²SCAN": -0.21, "PBEsol": -0.14, "RPBE": -0.21}, "barrier_of_the_host's_own_atom_eV": {"r²SCAN": 0.74, "PBEsol": 0.69, "RPBE": 0.67}, "vacancy's_formation_energy_with_no_guest_eV": {"r²SCAN": 1.45, "PBEsol": 1.38, "RPBE": 1.3}, "in_r²SCAN": {"with_no_vacancy": {"distance_from_the_site_Å": 0.2, "neighbours": {"Ru": {"count": 5, "shortest_Å": 2.57, "mean_Å": 2.94}, "Ti": {"count": 7, "shortest_Å": 2.75, "mean_Å": 2.86}}, "charge_e": 0.67, "volume_Å³": 17.0, "moment_μB": 0.0}, "at_the_start": {"neighbours": {"Ru": {"count": 4, "shortest_Å": 2.92, "mean_Å": 3.21}, "Ti": {"count": 9, "shortest_Å": 2.68, "mean_Å": 2.99}}, "charge_e": 0.24, "volume_Å³": 20.8, "moment_μB": 0.0, "atoms_near": "Ti 2.68 0.03 -0.03; Ti -1.63 2.05 0.81; Ti -2.42 -0.96 1.06; Ti 0.93 1.47 -2.28; Ti 0.74 -2.11 1.84; Ru -0.60 -0.73 -2.76; Ti 0.48 -2.67 -1.25; Ti -2.51 0.02 -1.67; Ru 1.96 2.43 -0.06; Ti -0.73 0.48 3.19; Ru -2.08 -2.45 -0.94; Ru 2.13 -0.97 -2.56; Ti 0.82 2.75 2.17"}}}, {"hop": 3, "cell": 2, "between_sites_of": "Ru", "barrier_eV": {"r²SCAN": 0.27, "PBEsol": 0.14, "RPBE": 0.21}, "end_over_start_eV": {"r²SCAN": 0.08, "PBEsol": -0.01, "RPBE": 0.03}, "substitution_energy_eV": {"r²SCAN": -0.12, "PBEsol": -0.15, "RPBE": -0.17}, "binding_to_the_vacancy_eV": {"r²SCAN": -0.01, "PBEsol": -0.01, "RPBE": -0.04}, "activation_over_the_host's_own_atom_eV": {"PBEsol": -0.51, "RPBE": -0.41}, "vacancy's_formation_energy_with_no_guest_eV": {"PBEsol": 1.84, "RPBE": 1.68}, "log10_of_the_hop's_rate_per_s": {"100 °C": {"r²SCAN": 9.2, "PBEsol": 11.0, "RPBE": 10.1, "spread": 1.8}, "400 °C": {"r²SCAN": 11.1, "PBEsol": 12.1, "RPBE": 11.6, "spread": 1.0}}, "in_r²SCAN": {"with_no_vacancy": {"distance_from_the_site_Å": 0.3, "neighbours": {"Ru": {"count": 8, "shortest_Å": 2.59, "mean_Å": 2.8}, "Ti": {"count": 5, "shortest_Å": 2.82, "mean_Å": 2.98}}, "charge_e": 1.31, "volume_Å³": 13.3, "moment_μB": 0.0}, "at_the_start": {"neighbours": {"Ru": {"count": 7, "shortest_Å": 2.55, "mean_Å": 2.8}, "Ti": {"count": 6, "shortest_Å": 2.86, "mean_Å": 3.11}}, "charge_e": 1.28, "volume_Å³": 14.1, "moment_μB": 0.0, "cell's_moment_μB": 1.1, "atoms_near": "Ru -2.39 -0.83 0.31; Ru 0.48 1.57 -2.02; Ru -0.47 -2.69 0.22; Ru 2.66 0.81 0.24; Ti -1.73 0.05 -2.28; Ru 0.62 -1.51 -2.35; Ti 0.82 2.71 0.42; Ti 1.04 0.33 2.66; Ru -1.32 1.22 2.25; Ti 1.99 -2.14 -0.07; Ru -1.19 -1.45 2.59; Ti 2.61 -0.06 -2.18"}, "at_the_top": {"neighbours": {"Ru": {"count": 6, "shortest_Å": 2.62, "mean_Å": 2.97}, "Ti": {"count": 7, "shortest_Å": 2.59, "mean_Å": 3.07}}, "charge_e": 1.1, "volume_Å³": 15.7, "moment_μB": 0.0, "atoms_near": "Ti 2.15 1.42 0.18; Ru -0.99 -0.23 2.42; Ru -1.49 -2.15 0.20; Ru 1.46 0.11 -2.23; Ti -0.67 -1.57 -2.32; Ti -2.95 -0.31 -0.33; Ti 1.72 -1.06 2.33; Ru 0.83 1.74 2.42; Ti -1.62 1.37 -2.38; Ti -1.95 1.92 1.67; Ru 0.42 2.69 -1.75; Ru 3.48 -0.68 0.07; Ti 0.26 3.47 0.72"}, "moving_most_across_the_top": "the guest", "at_the_end": {"neighbours": {"Ru": {"count": 6, "shortest_Å": 2.64, "mean_Å": 2.88}, "Ti": {"count": 7, "shortest_Å": 2.65, "mean_Å": 3.01}}, "charge_e": 1.03, "volume_Å³": 15.6, "moment_μB": 0.0}, "jump_Å": 2.12, "neighbours_left_behind": 6, "other_atoms_that_moved_over_1_Å": [], "band": [[0.0, 0.0], [0.1, 0.07], [0.2, 0.07], [0.4, 0.03], [0.9, 0.05], [1.2, 0.09], [1.5, 0.14], [1.7, 0.18], [2.0, 0.09], [2.1, 0.04]], "moved_with_spin": false, "rise_in_the_cell's_pressure_from_start_to_top_GPa": -0.38, "estimated_change_at_a_relaxed_volume_eV": {"barrier": 0.01}}}, {"hop": 4, "cell": 3, "between_sites_of": "Ti", "doubts": ["Some of these results are doubtful; see the notes after them."], "barrier_eV": {"r²SCAN": 0.34, "PBEsol": 0.36, "RPBE": 0.32}, "end_over_start_eV": {"r²SCAN": 0.01, "PBEsol": 0.05, "RPBE": 0.01}, "substitution_energy_eV": {"r²SCAN": 0.52, "PBEsol": 0.5}, "binding_to_the_vacancy_eV": {"r²SCAN": 0.01, "PBEsol": 0.01, "RPBE": 0.0}, "activation_over_the_host's_own_atom_eV": {"PBEsol": -0.59, "RPBE": -0.59}, "vacancy's_formation_energy_with_no_guest_eV": {"r²SCAN": 2.28, "PBEsol": 2.26, "RPBE": 2.06}, "log10_of_the_hop's_rate_per_s": {"100 °C": {"r²SCAN": 8.2, "PBEsol": 8.0, "RPBE": 8.5, "spread": 0.5}, "400 °C": {"r²SCAN": 10.6, "PBEsol": 10.5, "RPBE": 10.7, "spread": 0.2}}, "in_r²SCAN": {"with_no_vacancy": {"distance_from_the_site_Å": 0.1, "neighbours": {"Ru": {"count": 7, "shortest_Å": 2.57, "mean_Å": 2.73}, "Ti": {"count": 6, "shortest_Å": 2.76, "mean_Å": 3.09}}, "charge_e": 1.35, "volume_Å³": 13.2, "moment_μB": 0.0}, "at_the_start": {"neighbours": {"Ru": {"count": 7, "shortest_Å": 2.61, "mean_Å": 2.74}, "Ti": {"count": 7, "shortest_Å": 2.86, "mean_Å": 3.34}}, "charge_e": 1.4, "volume_Å³": 13.9, "moment_μB": 0.0, "atoms_near": "Ru 1.69 1.63 1.14; Ru 1.92 1.07 -1.56; Ru 2.47 -1.04 0.35; Ru -0.32 2.58 -0.80; Ru -0.49 -0.76 -2.60; Ru -1.34 -1.35 2.00; Ti -1.94 -2.04 -0.52; Ru 0.47 -2.91 -0.22; Ti 0.89 0.09 2.91; Ti -2.82 0.68 1.00; Ti 2.20 -1.33 -2.25; Ti -0.30 1.70 -3.08"}, "at_the_top": {"neighbours": {"Ru": {"count": 8, "shortest_Å": 2.54, "mean_Å": 3.0}, "Ti": {"count": 4, "shortest_Å": 2.82, "mean_Å": 2.97}}, "charge_e": 1.28, "volume_Å³": 14.9, "moment_μB": 0.0, "atoms_near": "Ru 1.86 1.73 0.08; Ru -2.25 -0.88 0.88; Ru -0.58 1.82 -1.81; Ru 2.52 -0.89 -0.48; Ti 1.45 0.27 2.41; Ti -1.55 -1.78 -1.64; Ti -2.82 1.13 -0.50; Ti 1.31 -2.46 1.35; Ru 0.70 -2.84 -1.26; Ru 1.97 0.89 -2.43; Ru -0.62 -1.23 3.13"}, "moving_most_across_the_top": "the guest", "at_the_end": {"neighbours": {"Ru": {"count": 7, "shortest_Å": 2.55, "mean_Å": 2.68}, "Ti": {"count": 5, "shortest_Å": 2.81, "mean_Å": 3.16}}, "charge_e": 1.33, "volume_Å³": 13.2, "moment_μB": 0.0}, "jump_Å": 2.37, "neighbours_left_behind": 8, "other_atoms_that_moved_over_1_Å": ["Ru 1.2"], "band": [[0.0, 0.0], [0.2, 0.07], [0.5, 0.09], [0.6, 0.18], [1.1], [1.8, 0.14], [2.2, -0.15], [2.5, -0.42], [2.4, 0.0], [2.4, 0.14]], "band's_warnings": ["neb_end_point"], "moved_with_spin": false, "rise_in_the_cell's_pressure_from_start_to_top_GPa": 0.23, "estimated_change_at_a_relaxed_volume_eV": {"barrier": 0.01}}, "notes_on_the_results": {"doubts": ["Between its ends the band dips 0.4 eV below both, so the barrier isn't that of leaving the lowest state on the way."]}}], "run_times": ["r²SCAN relaxations and elastic bands in our DFT code, for a hop into a vacancy, 4 runs (99 atoms): 27 to 46 s each on one H200.", "searches for lower electronic states, and single points in r²SCAN, PBEsol and RPBE, in our DFT code, 6 runs (99 to 100 atoms): 41 to 124 s each on one H200.", "a search for paths on the learned potential PET-MAD-S 1.6, 4 runs (99 atoms): 56 to 676 s each on 4 vCPUs (AMD EPYC).", "r²SCAN relaxations and elastic bands in our DFT code, for a hop into a vacancy, 4 runs (99 atoms): 20 to 60 s each on one H100.", "searches for lower electronic states, and single points in r²SCAN, PBEsol and RPBE, in our DFT code, 9 runs (99 to 100 atoms): 41 to 138 s each on one H100.", "r²SCAN relaxations in our DFT code, of a guest on the host's site, 4 runs (100 atoms): 228 to 278 s each on 8 vCPUs (AMD EPYC 9755).", "r²SCAN relaxation of an element's crystal in our DFT code, 3 runs (2 atoms): 12 s each on 8 vCPUs (AMD EPYC).", "PBEsol relaxation of an element's crystal in our DFT code, 3 runs (2 atoms): 8 to 9 s each on 8 vCPUs (AMD EPYC).", "RPBE relaxation of an element's crystal in our DFT code, 3 runs (2 atoms): 8 to 9 s each on 8 vCPUs (AMD EPYC)."]}